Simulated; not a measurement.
{"formula": "AgGeSiP3", "space_group": "Cm", "property": "point defect", "of": {"defect": "Gd on Ag's site"}, "method": {"name": "r²SCAN supercell at one k-point, searched from several starting structures in PBEsol, corrected for its size, and set against HSE06's band edges, with the 4f electrons of Gd held in the core, as many as Gd³⁺ has, but put in the valence for a final correction to the energy", "program": "VASP 6.6.1, with our DFT code for the band edges and the permittivity, and pydefect 0.10.1 for the correction", "known_error": "This sort of defect wasn't checked systematically, but donors' levels deeper than 0.1 eV were 0.4 eV from measured ones on average, and anion vacancies' 0.6 eV; any level at which the 4f shell of Gd gains or loses an electron is missing, and so is any charge that needs one; formation energies were 0.5 eV off for Schottky and Frenkel pairs, nearly all in halides, and a like calculation of neutral oxygen vacancies was 0.8 eV off; those tests had no host whose gap r²SCAN closes. The correction for Gd's 4f electrons hasn't been checked against measurement."}, "notes": ["Charges from +2 to 0 were calculated, in a supercell of 54 atoms whose images lie 11.3 Å apart. There, at one mean-value k-point, away from Γ, VASP relaxed twelve defect structures with PBEsol, and then, with r²SCAN, the best at each charge that the defect held. A relaxation stops, often at its first step in the second functional, once it is predicted to gain under 4 meV more in the first or 8 meV in the second, and that gain is counted. One that runs out of steps may have up to 50 meV left. The size correction (after Kumagai and Oba) uses a static permittivity of 12.0 to 12.7 by axis, from our DFT code's perturbation theory with r²SCAN. That functional gives this crystal next to no gap, so the permittivity is a rough one, from a coarse k-mesh that avoids the points of high symmetry, and with the response to a field in HSE06."], "caution": "Some of these results are doubtful; see the notes after them.", "values": {"host_band_gap_eV": 0.31, "stable_charges": [0], "further_charges_may_be_stable": true, "transition_levels": [], "formation_energy_with_fermi_level_at_valence_band_top_eV": {"+2": 2.9, "+1": null, "0": 2.73}, "formation_energy_with_fermi_level_in_mid_gap_eV": 2.73, "growth_for_these_energies": {"favours_the_defect": "most", "chemical_potentials_from_elements_at_0_K_eV": {"Gd": -3.52, "Ag": -0.06}, "in_equilibrium_with": ["the phases into which the crystal would decompose, in its place", "solid SiP₂ from the Materials Project", "solid Ag₃Ge₅P₆ from the Materials Project", "solid Ag₃GeP₇ (structure by analogy)", "solid AgSi₂P₃ from our own calculations", "solid GdP from the Materials Project"]}}, "structure": {"cell": {"a": 12.743, "b": 3.753, "c": 5.608, "beta": 115.89}, "sites": [["Ag", "2a", 0, 0, 0], ["Ge", "2a", 0.3336, 0, 0.3368], ["Si", "2a", 0.6635, 0, 0.665], ["P", "2a", 0.1735, 0, 0.9139], ["P", "2a", 0.5033, 0, 0.2928], ["P", "2a", 0.8218, 0, 0.5803]], "relaxed_in": "r²SCAN", "starting_structure": "a calculated one from the Open Quantum Materials Database"}, "ground_state": {"method": "r²SCAN", "program": "our DFT code", "energy_above_hull_meV_per_atom": 22, "magnetic_order": "none"}, "notes_on_the_results": {"notes": ["Aligned by the mean electrostatic potential, HSE06's valence-band top lies 0.24 eV below r²SCAN's, and its conduction-band bottom 0.15 eV above r²SCAN's, whose bands overlap by 0.08 eV with the supercell's settings. Since its bands meet or nearly do, r²SCAN's edges needn't be the same states as HSE06's, so whatever rests on them is rough. Unless it is said below, a deep level stays put while those edges move, so its depth changes by that edge's shift.", "The defect is neutral at every Fermi level, with no level in the gap. No positive state was found to be stable in the gap (though the crossing (+2/0) lies only 0.09 eV inside the valence band).", "At a charge of 0, it has 6 P at 2.66 to 3.22 Å, where Ag had 4 P at 2.46 to 2.48 Å, and lies 1.1 Å off the site, and one Ge atom has moved 0.9 Å away from the defect's site.", "At a charge of +2 it or the atoms near it can rearrange, but the best such structure that was found misses being stable by 0.17 eV where it comes nearest: it has 4 P at 2.61 to 2.76 Å, where Ag had 4 P at 2.46 to 2.48 Å, and lies 0.6 Å off the site.", "These energies put the crystal 22 meV per atom above its competing phases of other formulas, which is within the functional's error, so it is taken as level with them, which narrows the chemical potentials' range or fixes them.", "The 4f electrons of Gd are held in the core, so any band edge, level or trapping that they would bring is left out. But the competing phases have those electrons in the valence. So VASP repeated the finished supercell that way at a charge of 0, with the atoms held and seven more unpaired electrons, and likewise the ferromagnetic metal. That moved the formation energy by +0.18 eV at 0, which the energies here include. The change at 0 is taken to hold at a charge of +2 too, where Gd's own state is much the same. The change wasn't calculated at a charge of +1, where Gd's share of the defect's electrons, or of their spin, may differ. An energy or a crossing that is quoted there borrows another charge's change. That matters most where Gd has an unpaired electron, which may gain a few tenths of an eV by aligning with the 4f spin. Each charge's spin and structure were chosen with the 4f electrons still in the core. No run was made at a negative charge, since the search stops where PBEsol shows no level of the defect's own for more electrons, so such a state isn't ruled out. Not every starting structure settled in the search for a distortion that traps an electron at a charge of +2, so a lower state at a charge of +1 may have been missed.", "These further numbers aren't settled. At a charge of +1 the search for a trapped electron found one that is bound by 0.27 eV, but only 21% of it lies on its leading atom.", "With the Fermi level at the valence-band top, the formation energy is roughly 3.13 eV at a charge of +1. By these runs that charge is never stable, and in a larger cell the defect may not keep it.", "At a charge of +1, where it isn't stable, the last carriers may be the band's own, which only so small a cell holds near the defect. Only the nearest neighbours are listed, so longer bonds may be left out.", "The remaining notes are on the crystal's structure and ground state.", "The ground state's bands, in r²SCAN, touch or overlap only slightly, and that functional can close a real gap."]}, "run_times": {"this_property": ["Our DFT code, r²SCAN single point (6 atoms, 72 k-points): 7 s on 4 vCPUs (Intel Xeon Platinum 8375C).", "Our DFT code, HSE06 single point with band energies, 2 runs (6 atoms, 135 k-points): 49 s (bands at 5 k-points) and 71 s (bands at 4 k-points) on 16 vCPUs (AMD EPYC).", "Our DFT code, r²SCAN single point with band energies (6 atoms, 144 k-points, bands at 4 k-points): 8 s on 4 vCPUs (Intel Xeon 6975P-C).", "Our DFT code, r²SCAN DFPT permittivity and Born charges with their ground state (6 atoms, 72 k-points): 14 s on one H100 GPU.", "Our DFT code, HSE06 DFPT permittivity and Born charges with their ground state (6 atoms, 72 k-points): 8.4 min on 16 vCPUs (Intel Xeon 6975P-C).", "Our DFT code, r²SCAN DFPT Γ-point phonons with their ground state (6 atoms, 72 k-points): 19 min on 4 vCPUs (Intel Xeon Platinum 8259CL).", "pydefect, finite-size charge corrections, 12 runs: 2 to 4 s each on 4 vCPUs (AMD EPYC), summing to 33 s.", "Its runs, timed or not, include those on the perfect crystal, and any on an element, but not those behind its hull of competing phases."]}}